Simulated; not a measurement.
{"step": "Ni(dmap)2* → Ni(dmap)* + dmap*", "covered_by": "Ni*, 36 in the cell, or 21.9 a nm²", "abbreviations": {"dmap": "1-dimethylamino-2-propoxide, C5H12NO"}, "face": "NiAl(110)", "about": "Part of a network of reactions for the thermal atomic layer deposition of NiAl on itself. The slab was cut from the crystal at rev-vdW-DF2's lattice (a = 2.881 Å), and is 6.2 Å thick, with its lowest 50% of atoms held and Al and Ni outermost. In rev-vdW-DF2 it had the lowest surface energy of 8 endings of 5 low-index faces that aren't polar, each in its smallest cell, at chemical potentials midway between those of the film's equilibria with its two neighbouring solids. In rev-vdW-DF2's tests of this slab with Cl, CO and an adatom, a finer k-mesh than the energies' moved an energy of adsorption by up to 0.02 eV (1.2%), a wider cell (where the site was the same) by 0.01 eV (1.1%), and more held layers by 0.04 eV (2.9%), where the percentages are of those energies' mean size.", "method": "Plane-wave PAW DFT in our DFT code. rev-vdW-DF2 made the structures and vibrations, from starts that learned potentials proposed, and r²SCAN+rVV10, optB88-vdW and RPBE are single points on those structures. optB88-vdW is close kin to rev-vdW-DF2, so their agreement shows little. RPBE has no dispersion, so it binds large fragments too weakly, to the slab and to each other. A star marks what is adsorbed. Energies are electronic, with no zero-point energy unless they say so. PET-MAD ran with D3 dispersion. The slab is Al56Ni56, with its lowest 56 atoms held, in a cell of 1.64 nm² by 27.5 Å, with a dipole correction. Its k-mesh is 2×2 shifted for structures and 3×3 for energies, which are extrapolated from a Gaussian smearing of 0.2 eV. Each energy had a search for lower electronic states. rev-vdW-DF2's also tested for a magnet, and the other methods have spin only where it found one. In a bond or a structure the slab's atoms are marked (s) and the layer's (l), and z is from the slab's highest atom under the layer alone. Atoms count as bonded within 1.22 times the sum of their covalent radii plus 0.1 Å, and hollows of different stacking aren't told apart. Wavenumbers are with the slab held still, so by the reduced mass the stretch of a bond to one of its atoms is too low, by up to about half where that atom is much the lighter. The layer is held still too, so the stretch of a heavy atom's bond to one of its light atoms can be several times too low. The layer serves as the surface. Its atoms stay near their places in the lowest arrangement found in which all touch the slab, and none of the slab's moves by over about 1.8 Å. Each energy is taken against that layer alone. Whatever the equation names is added to the whole layer. Whether such a layer would form, or last at a process's temperature, isn't tested here. Each reactant and product is at its lowest found, in a cell of its own with the whole layer.", "the_layer_alone_in_rev-vdW-DF2": {"copies_by_their_bonds": {"Ni to 2 Al and 1 Ni": 16, "Ni to 2 Al and 2 Ni": 6, "Ni to 1 Al": 6, "Ni to 1 Al and 2 Ni": 4, "Ni to 1 Ni": 4}, "contacts_of_bonding_length_between_copies": {"Ni–Ni": 108}}, "search": "The learned potential PET-MAD began 32 scans, and refined the lowest. DFT tried 3 of its lowest paths, and a lower one may exist. Moves between sites are taken to be faster than the step.", "known_errors": ["Against 15 barriers of small molecules on Ru, Rh, Ir and NiAl, derived from measurements (three are those of functionals that match molecular beams, one of them RPBE), the mean absolute error was 0.41 eV (46% of the mean size) in rev-vdW-DF2, 0.50 (55%) in r²SCAN+rVV10, 0.35 (39%) in optB88-vdW and 0.16 (18%) in RPBE. On average rev-vdW-DF2 put the 7 from the gas 0.56 eV (77%) too low, the 5 splittings on the surface 0.29 eV (31%) too low and the 3 recombinations 0.28 eV (22%) too high. In rev-vdW-DF2, 29 differences between them of over 0.2 eV (0.87 on average) were 58% off, and 86% had the right sign. So rev-vdW-DF2 missed our pass mark (0.2 eV and 25%, with differences under 50% off and 85% right in sign). RPBE met it. Trends between faces are barely tested. No measured case had a halogen, a precursor or a large ligand, or was on Mo or a silicide.", "In all 26 whole reactions that were checked against tabulated enthalpies (of metal halides, carbonyls and RuO₄), all four methods put the way from the gaseous precursor to the film too far uphill, by a mean 1.6 to 1.9 eV a molecule (47% to 57% of the mean size). Their spread doesn't show this error, and how it's shared among the steps is unknown.", "That check is of clean faces. Among spectators only two values were checked, water's binding among O on Ru and CO's barrier to burning among O on Rh (with 0.44 of a layer, against the measured 0.5), and the mean absolute error was 0.18 eV (20% of the mean size) in rev-vdW-DF2, 0.33 (37%) in r²SCAN+rVV10, 0.18 (21%) in optB88-vdW and 0.27 (30%) in RPBE. These are too few for a pass.", "A lower arrangement may exist. A fragment that is no step's reactant has seldom had such a start.", "Of 161 random states and tops on covered faces, a search twice as long from another seed found one lower by over 0.1 eV for 29 (18%), by 1.12 eV at most, and only a higher one for 25. It found one for 1 of the 2 that had none.", "In 14 random cases with no spin in the narrower cells, VASP's r²SCAN+rVV10 gave the saddles' heights over their two ends within 0.008 eV of this program's on average (1.0% of their mean size), and 0.04 eV at worst."], "outcome": "The top is a saddle that was converged on DFT's forces, with a negative curvature along its mode. DFT relaxations from its two sides gave the structures before and after it. Those could stop at 0.05 eV/Å, so either may be a shelf and no true minimum. It's the highest point of a path of several stages, not all of which DFT followed. The reactants are still whole on both sides of this saddle, so it only changes how they're bound. A further search went on from there towards the products, and its top lies 0.47 eV lower in rev-vdW-DF2.", "top_above_the_reactants_eV": {"covered": {"rev-vdW-DF2": 0.32, "r²SCAN+rVV10": 0.65, "optB88-vdW": 0.31, "RPBE": 0.07, "range": "0.58 eV, 172% of their mean size (0.34 eV without RPBE)"}, "clean": {"r²SCAN+rVV10": 1.1, "optB88-vdW": 0.79, "RPBE": 0.78}}, "top_above_the_free_molecule_eV": {"covered": {"rev-vdW-DF2": -2.45, "r²SCAN+rVV10": -3.01, "optB88-vdW": -2.72, "RPBE": -0.44, "range": "2.57 eV, 119% of their mean size (0.56 eV without RPBE)", "signs": "agree"}, "clean": {"r²SCAN+rVV10": -1.4, "optB88-vdW": -1.55, "RPBE": 0.49}}, "rise_of_the_top_from_the_clean_face_eV": {"r²SCAN+rVV10": -1.61, "optB88-vdW": -1.17, "RPBE": -0.93, "signs": "agree"}, "rates": {"about": "By transition-state theory, at kT/h over the highest in free energy of the top and the two sides, with no tunnelling, diffusion or count of equivalent paths. Where two fragments meet, a constant is per site, and is to be multiplied by both coverages. The adsorbate's atoms vibrate harmonically on a rigid slab, with imaginary modes and those under 50 cm⁻¹ raised to that, which understates the entropy of what is loosely bound. They leave out the layer's own vibrations and the entropy of its arrangements. The products apart have no energy here, so no rise to them is counted.", "°C": [200, 300, 400], "forward": {"rev-vdW-DF2_zero_point_change_to_the_top_eV": -0.02, "rev-vdW-DF2_prefactor_over_the_top_at_300_°C_per_s": "9.4e+12", "log10_rate_constant_per_s": {"rev-vdW-DF2": [9.7, 10.3, 10.7], "r²SCAN+rVV10": [6.3, 7.5, 8.3], "optB88-vdW": [9.9, 10.5, 10.9], "RPBE": [12.4, 12.6, 12.6], "range": [6.1, 5.1, 4.3], "range_without_RPBE": [3.6, 3.0, 2.6]}}, "from_the_gas": {"about": "Of an ideal gas that is trapped at every collision, and then either leaves or takes this step, on 15 sites a nm².", "collisions_per_site_and_s_at_10_Pa": [5000.0, 4500.0, 4200.0], "log10_chance_per_collision": {"rev-vdW-DF2": [0.0, 0.0, 0.0], "r²SCAN+rVV10": [0.0, 0.0, 0.0], "optB88-vdW": [0.0, 0.0, 0.0], "RPBE": [-0.5, -1.2, -1.6], "range": [0.5, 1.2, 1.6], "range_without_RPBE": [0.0, 0.0, 0.0]}}}, "in_rev-vdW-DF2": {"apart": {"Ni(dmap)2*": "Ni to 2 Ni; O to 2 Ni (×2)"}, "along_the_path": {"before": {"eV_against_the_top_on_the_structures_mesh": -0.15, "parting_Ni1–O8_Å": 1.94, "bonded": "Ni to 3 Ni; O to 1 Ni (×2)"}, "top": {"eV_against_the_top_on_the_structures_mesh": 0.0, "parting_Ni1–O8_Å": 1.93, "bonded": "Ni to 4 Ni; O to 1 Ni (×2)"}, "after": {"eV_against_the_top_on_the_structures_mesh": -0.69, "parting_Ni1–O8_Å": 2.03, "bonded": "Ni to 5 Ni; O to 1 Ni (×2); N to 1 Ni"}}, "at_the_top": {"bonds_to_the_slab_Å": {"Ni1–Ni(l)": [2.62, 2.62, 2.65, 2.75], "O8–Ni(l)": [1.87], "O27–Ni(l)": [1.89]}, "own_bonds_Å": {"C2–C6": 1.52, "Ni1–O8": 1.93, "C6–O8": 1.43, "C6–C9": 1.53, "C9–N12": 1.46, "N12–C13": 1.46, "N12–C17": 1.46, "C21–C25": 1.52, "Ni1–O27": 1.92, "C25–O27": 1.44, "C25–C28": 1.52, "Ni1–N31": 2.24, "C28–N31": 1.48, "N31–C32": 1.47, "N31–C36": 1.47}, "bader_charge_e": -0.19, "bader_charges_e": {"Ni1": 0.71, "C2": 0.01, "C6": 0.5, "O8": -1.02, "C9": 0.31, "N12": -0.95, "C13": 0.3, "C17": 0.33, "C21": 0.01, "C25": 0.48, "O27": -1.0, "C28": 0.29, "N31": -0.94, "C32": 0.31, "C36": 0.29}, "work_function_eV": {"the_layer_alone": 5.33, "with_it": 3.9}, "moment_of_the_cell_μB": {"the_layer_alone": 5.74, "with_it": 7.57}, "wavenumbers_cm-1": "67i 34 44 49 69 70 96 103 111 119 129 148 160 169 184 195 210 221 229 235 251 260 263 287 322 349 355 363 378 385 401 409 443 470 480 519 522 547 559 816 817 827 831 896 897 909 912 998 1005 1015 1024 1043 1046 1066 1068 1076 1078 1111 1112 1133 1145 1171 1174 1233 1245 1251 1256 1281 1282 1299 1308 1341 1345 1353 1355 1374 1382 1396 1398 1399 1413 1417 1419 1422 1424 1426 1429 1433 1434 1441 1448 1454 1459 2808 2832 2838 2848 2865 2871 2871 2887 2893 2906 2916 2920 2933 2936 2989 2989 2990 3000 3005 3015 3016 3018 3054 3071"}}, "notes": ["Ni(dmap)2* is bound differently on the clean face (O to 1 Al (×2)), so the two faces' values are of unlike states.", "On the clean face, the reactants are still whole on both sides of the saddle, so it only changes how they're bound. ", "The two faces' tops are bound in unlike ways, so their difference includes a change of path."], "doubts": ["Some of these results are doubtful; see the notes after them."], "notes_on_the_results": {"doubts": ["Ni(dmap)2* has a moment in r²SCAN+rVV10 and RPBE that differs from rev-vdW-DF2's by over 2 μB, so that energy may include the slab's own magnetism.", "The top has a moment in r²SCAN+rVV10 and RPBE that differs from rev-vdW-DF2's by over 2 μB, so that energy may include the slab's own magnetism.", "The top had the program's warning on its electronic state: unconfirmed state.", "The layer alone has a moment in r²SCAN+rVV10 and RPBE that differs from rev-vdW-DF2's by over 2 μB, so that energy may include the slab's own magnetism.", "The layer alone had the program's warning on its electronic state: unconfirmed state."]}, "run_times": ["a search for a fragment's layers with the learned potential PET-MAD (151 atoms): 4,336 s on 16 vCPUs (AMD EPYC).", "anneals by molecular dynamics, and relaxations with a learned potential, and not DFT (148 atoms): 65 s on one shared H100.", "relaxations with a learned potential, and not DFT (148 atoms): 2 s on one shared H100.", "rev-vdW-DF2 relaxation of a slab in our DFT code, 4 runs (148 atoms): 333 to 999 s each on 16 vCPUs (AMD EPYC).", "rev-vdW-DF2 single point on a slab in our DFT code, with a search for lower electronic states, 3 runs (148 to 187 atoms): 835 to 4,453 s each on 32 vCPUs (AMD EPYC, Intel Xeon).", "a search for a fragment's poses with the learned potential PET-MAD (187 atoms): 3,282 s on 16 vCPUs (AMD EPYC).", "a search for a step's saddles with the learned potential PET-MAD, 2 runs (187 atoms): 3,490 to 4,485 s each on 16 vCPUs (AMD EPYC, Intel Xeon).", "rev-vdW-DF2 search for a saddle and its ends in our DFT code, with the learned potential PET-MAD choosing the steps, 2 runs (187 atoms): 4,856 to 9,092 s each on 16 vCPUs (AMD EPYC, Intel Xeon).", "r²SCAN+rVV10 single point on a slab in our DFT code, with a search for lower electronic states, 2 runs (148 to 187 atoms): 789 to 904 s each on 32 vCPUs (AMD EPYC).", "optB88-vdW single point on a slab in our DFT code, with a search for lower electronic states, 2 runs (148 to 187 atoms): 348 to 424 s each on 32 vCPUs (AMD EPYC).", "RPBE single point on a slab in our DFT code, with a search for lower electronic states, 2 runs (148 to 187 atoms): 312 to 431 s each on 32 vCPUs (AMD EPYC, Intel Xeon).", "rev-vdW-DF2 single point on a slab in our DFT code, with a search for lower electronic states (148 atoms): 471 s on 16 vCPUs (AMD EPYC).", "rev-vdW-DF2 force constants of an adsorbate by finite differences in our DFT code, 7 runs (187 atoms): 1,783 to 6,560 s each on 16 vCPUs (AMD EPYC, Intel Xeon)."]}